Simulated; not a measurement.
{"formula": "AmICl", "space_group": "Pnma", "property": "Bader charges", "method": {"name": "r²SCAN+rVV10, with Bader's analysis of the density", "program": "our DFT code", "known_error": "In our tests on over 100 crystals, our DFT code's and VASP's mean charges of an element differed by 0.01 e in the median, and by about 0.3 e at most, in perchlorates, where our DFT code's match a calculation with all the electrons."}, "notes": ["A Bader charge is not an oxidation state: in a salt it's usually smaller, and in an alloy it also counts how the atoms share the space.", "Our own script averages the atoms' charges, and gives any maximum of the density on a bond between two like atoms of a non-metal or metalloid to those atoms.", "The values leave out spin–orbit coupling.", "The remaining notes are on the crystal's structure and ground state.", "Nearly all the compounds of Am from which the hull is built are copies of like elements' compounds, so a missing competing phase is likelier than usual.", "In our tests against measurement, r²SCAN bound trivalent americium too weakly, by about 0.8 eV for each Am atom, and tetravalent by 0.4. So it can make americium divalent where it really isn't.", "r²SCAN puts the filled 5f levels of americium too high and the empty ones too low, so the real gap may be much wider than r²SCAN's, as it was by 1.5 to 2 eV in our tests of three dioxides.", "The ground state's two gaps alone don't show whether spin–orbit coupling has inverted the bands.", "With spin–orbit coupling a gap in r²SCAN+rVV10 is usually too narrow, unless the bands are inverted, so it needn't be nearer the real one than the gap without.", "r²SCAN+rVV10 can choose the wrong magnetic order, or give one to a crystal that really has none."], "structure": {"cell": {"a": 8.086, "b": 4.625, "c": 9.335}, "sites": [["Am", "4c", 0.2189, 0.25, 0.125], ["I", "4c", 0.4729, 0.25, 0.8319], ["Cl", "4c", 0.3571, 0.25, 0.436]], "relaxed_in": "r²SCAN+rVV10", "starting_structure": "a guess, made by putting other elements into another crystal's structure, with its cell estimated from like compounds, by learned potentials and a fit to DFT's volumes"}, "values": {"mean_charges_e": {"Am": 1.49, "I": -0.69, "Cl": -0.8}, "mean_basin_volumes_Å3": {"Am": 23.0, "I": 38.9, "Cl": 25.4}}, "ground_state": {"method": "r²SCAN+rVV10", "program": "our DFT code", "energy_above_hull_meV_per_atom": 0, "magnetic_order": "ferromagnetic"}, "run_times": {"this_property": ["Our DFT code, r²SCAN+rVV10 single point with Bader charges (12 atoms, 128 k-points, spin-polarised): 53 s on 16 vCPUs (Intel Xeon)."]}}